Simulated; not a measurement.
{"material": "amorphous Hf₅₃Ta₃₁Si₁₆ oxide", "family": "amorphous high-κ oxides", "design": {"base": "Hf", "second": "Ta", "second_percent": 31, "third": "Si", "third_percent": 16, "fourth": null, "fourth_percent": 0, "nitrogen": 0}, "nominal_atomic_percent": {"Hf": 16.8, "O": 68.3, "Si": 5.07, "Ta": 9.83}, "method": "One cell of this glass, which learned potentials quenched from the melt and DFT then relaxed. One cell's values scatter about the glass's. Springs kept the hot anions from pairing. So fast a quench leaves more disorder than a real glass has, and the composition may really crystallise or unmix. VASP then calculated the cells in r²SCAN+rVV10 at one k-point, without spin. A cell counts as relaxed if no force is over 0.15 eV/Å. A learned potential proposes how the ions follow a strain or a field, and directions in which it slides are pinned. That can leave one cell's modulus a fifth too high. The moduli are Voigt's averages, an upper bound. Neighbours are counted within 1.32 times the cation's usual distance to its three nearest anions, and their means are over the cations. The mean bond length averages each kind of bond's median. The formation energy is from the elements' crystals and molecules, whose runs had their own cutoff and k-meshes, with no correction. The electrons' responses are plain r²SCAN's. The spectrum is of independent electrons on a finer mesh, with the empty bands raised by HSE06's shift. Tauc's line is fitted where α is 30,000 to 200,000 per cm, and no gap is given where it ends well below the cells' lowest transitions. The index is at 633 nm, from ε∞ in a finite field, with that spectrum's dispersion.", "check_against_measurements": {"summary": "Against measurements on dense films and bulk glasses of oxides and oxynitrides, this method's mean error, and its root-mean-square error in a change, were: density 1% low and 5% (45 cases); Young's modulus 18% low and 21% (29 cases); index 1% high and 3% (34 cases); dielectric constant κ 3% low and 37% (76 cases); Tauc gap 13% low and 23% (31 cases, and 1 with no value). Over amorphous materials of all sorts, they were 1% high and 2% for 50 bond lengths, and 1% high and 13% for 53 coordination numbers. No formation energy or thermal conductivity was compared.", "properties": {"density": {"bar": "met", "least_change_taken_as_resolved": "12%"}, "Young's modulus": {"bar": "missed, with an error in a change of 21% (23% among films), against a bar of 11% and 64% for predicting no change", "least_change_taken_as_resolved": "26%"}, "refractive index": {"bar": "missed, with an error in a change of 4.1% among films, against a bar of 3.5% and 19% for predicting no change", "least_change_taken_as_resolved": "7%"}, "dielectric constant κ": {"bar": "missed, with an error in a change of 37% (45% among films), against a bar of 15% and 90% for predicting no change", "least_change_taken_as_resolved": "57%"}, "Tauc gap": {"bar": "missed, with an error in a change of 23%, against a bar of 9% and 39% for predicting no change", "least_change_taken_as_resolved": "26%"}, "mean bond length": {"bar": "missed, with an error in a change of 2.7% among films, against a bar of 2% and 22% for predicting no change", "least_change_taken_as_resolved": "4%"}, "mean coordination number": {"bar": "missed, with an error in a change of 13% (15% among films), against a bar of 10% and 69% for predicting no change", "least_change_taken_as_resolved": "17%"}}}, "atoms_in_the_cell": {"Hf": 17, "O": 69, "Si": 5, "Ta": 10}, "density_g_per_cm3": 7.471, "youngs_modulus_gpa": 114.409, "mean_coordination": 5.656, "mean_bond_length_angstrom": 2.001, "formation_energy_ev_per_atom": -3.339, "bulk_modulus_gpa": 79.337, "shear_modulus_gpa": 45.413, "failures": [], "structure_from_the_learned_potential": {"cubic_cell_side_angstrom": 11.082, "positions_angstrom": {"Hf": [[6.985, 0.62, 9.623], [0.15, 3.304, 10.875], [1.229, 10.221, 7.612], [2.212, 0.539, 1.573], [11.081, 0.174, 4.599], [2.873, 8.068, 0.542], [3.134, 2.674, 5.762], [7.62, 3.777, 0.645], [8.199, 5.768, 8.849], [5.883, 4.103, 3.907], [5.075, 8.94, 3.183], [2.862, 5.774, 3.697], [1.096, 6.294, 6.429], [5.58, 10.937, 5.565], [5.961, 1.108, 1.82], [2.24, 9.086, 4.059], [0.957, 2.884, 3.392]], "O": [[7.715, 2.197, 2.445], [10.778, 3.362, 8.918], [0.94, 8.495, 11.014], [7.541, 3.701, 4.952], [3.91, 10.03, 4.537], [8.842, 6.142, 4.518], [2.89, 9.538, 2.095], [7.23, 9.61, 9.548], [6.075, 8.92, 5.069], [5.936, 10.201, 7.417], [1.887, 0.188, 10.54], [3.69, 7.637, 3.899], [8.702, 8.674, 4.243], [10.54, 7.385, 5.997], [8.631, 4.443, 10.21], [1.424, 10.144, 5.666], [1.41, 8.059, 7.698], [0.112, 4.527, 5.994], [1.811, 0.801, 3.479], [1.326, 7.195, 4.442], [6.074, 5.99, 5.297], [6.193, 5.193, 0.09], [9.617, 3.191, 1.235], [10.207, 1.226, 3.099], [8.198, 1.012, 8.134], [6.891, 10.66, 0.571], [4.033, 9.249, 10.355], [1.272, 2.407, 1.413], [4.935, 7.394, 7.39], [9.44, 2.549, 6.411], [6.411, 4.999, 7.93], [4.145, 0.693, 0.793], [9.656, 0.043, 5.951], [2.434, 6.655, 10.143], [10.487, 6.916, 2.416], [0.87, 2.034, 5.319], [4.689, 5.422, 2.781], [10.453, 1.217, 10.601], [0.996, 4.892, 2.942], [0.48, 10.625, 1.461], [7.23, 0.99, 5.663], [4.792, 3.859, 5.765], [5.195, 2.528, 2.97], [0.125, 5.29, 0.407], [5.938, 10.799, 3.207], [2.75, 3.586, 3.992], [8.896, 5.177, 7.107], [7.264, 7.86, 0.702], [3.016, 10.631, 8.195], [2.938, 5.717, 5.781], [9.23, 9.635, 0.15], [0.12, 9.395, 3.712], [6.906, 7.19, 9.317], [11.045, 9.55, 9.069], [6.812, 2.09, 11.056], [1.08, 5.695, 8.429], [2.039, 6.71, 1.827], [7.183, 4.923, 2.383], [6.567, 7.486, 3.134], [5.121, 0.943, 9.274], [3.713, 5.082, 8.425], [9.89, 6.988, 9.254], [4.691, 7.692, 1.383], [0.434, 0.959, 7.737], [4.152, 1.106, 6.025], [2.117, 3.16, 7.372], [9.947, 3.536, 3.74], [2.019, 3.914, 10.226], [7.717, 7.823, 6.845]], "Si": [[7.646, 9.282, 0.059], [8.566, 1.115, 6.547], [9.272, 2.466, 2.669], [0.546, 5.965, 1.786], [2.391, 5.183, 9.341]], "Ta": [[3.679, 10.992, 9.908], [10.866, 10.535, 10.852], [0.542, 7.548, 9.365], [0.269, 2.759, 7.282], [6.39, 8.426, 7.999], [6.133, 6.405, 1.491], [9.148, 4.432, 5.444], [7.307, 7.458, 4.948], [10.3, 7.725, 4.162], [4.944, 5.465, 6.997]]}}, "structure_relaxed_by_dft": {"cubic_cell_side_angstrom": 11.061, "positions_angstrom": {"Hf": [[6.986, 0.711, 9.627], [0.031, 3.364, 10.82], [1.234, 10.11, 7.595], [2.177, 0.572, 1.534], [0.037, 0.157, 4.614], [2.859, 8.074, 0.5], [3.122, 2.637, 5.702], [7.741, 3.744, 0.72], [8.103, 5.626, 9.041], [5.867, 4.108, 3.955], [5.043, 8.908, 3.099], [2.837, 5.754, 3.653], [1.105, 6.298, 6.439], [5.574, 10.904, 5.472], [5.916, 1.152, 1.809], [2.237, 9.049, 4.005], [0.932, 2.891, 3.34]], "O": [[7.712, 2.195, 2.45], [10.813, 3.304, 8.851], [0.912, 8.468, 11.013], [7.524, 3.705, 4.98], [3.894, 10.006, 4.47], [8.829, 6.131, 4.581], [2.921, 9.521, 2.046], [7.14, 9.673, 9.521], [6.037, 8.896, 4.955], [5.891, 10.174, 7.317], [1.863, 0.175, 10.488], [3.687, 7.611, 3.854], [8.664, 8.662, 4.204], [10.534, 7.406, 6.01], [8.914, 4.228, 10.268], [1.451, 10.081, 5.649], [1.403, 7.988, 7.724], [0.09, 4.53, 6.035], [1.81, 0.792, 3.449], [1.305, 7.149, 4.427], [6.046, 5.98, 5.312], [6.631, 5.322, 11.016], [9.681, 3.233, 1.393], [10.207, 1.23, 3.146], [8.169, 1.009, 8.097], [6.918, 10.749, 0.556], [4.05, 9.263, 10.328], [1.243, 2.407, 1.38], [4.937, 7.361, 7.418], [9.432, 2.525, 6.403], [6.342, 4.946, 8.015], [4.121, 0.734, 0.765], [9.64, 0.011, 5.932], [2.425, 6.62, 10.148], [10.422, 6.893, 2.419], [0.914, 2.031, 5.285], [4.684, 5.384, 2.735], [10.366, 1.246, 10.584], [0.974, 4.878, 2.862], [0.459, 10.615, 1.44], [7.233, 0.977, 5.592], [4.769, 3.844, 5.771], [5.177, 2.501, 3.053], [0.13, 5.404, 0.329], [5.904, 10.767, 3.133], [2.723, 3.606, 3.957], [8.797, 5.156, 7.236], [7.197, 7.952, 0.738], [3.019, 10.58, 8.155], [2.942, 5.726, 5.761], [9.2, 9.627, 0.1], [0.126, 9.373, 3.696], [7.006, 7.244, 9.285], [10.995, 9.476, 9.053], [6.758, 2.182, 0.001], [1.036, 5.661, 8.441], [2.009, 6.764, 1.849], [7.144, 4.881, 2.386], [6.551, 7.418, 3.091], [5.126, 0.972, 9.228], [3.658, 5.054, 8.413], [9.799, 6.892, 9.312], [4.658, 7.58, 1.306], [0.447, 0.88, 7.688], [4.157, 1.087, 5.969], [2.157, 3.107, 7.349], [9.926, 3.533, 3.853], [1.963, 3.882, 10.239], [7.685, 7.919, 6.771]], "Si": [[7.607, 9.333, 0.042], [8.549, 1.093, 6.511], [9.252, 2.47, 2.789], [0.529, 6.001, 1.753], [2.347, 5.148, 9.35]], "Ta": [[3.675, 11.001, 9.859], [10.834, 10.539, 10.799], [0.469, 7.466, 9.403], [0.311, 2.693, 7.23], [6.377, 8.447, 7.988], [6.163, 6.394, 1.482], [9.12, 4.436, 5.562], [7.285, 7.448, 4.935], [10.271, 7.712, 4.164], [4.913, 5.441, 7.008]]}}, "run_times": ["melt and quench on the learned potential PET-MAD-S 1.6 (with VASP's single points, to correct its pressure), 6 runs (101 atoms): 4,132 to 9,710 s each on 4 vCPUs (AMD EPYC, Intel Xeon).", "r²SCAN+rVV10 relaxation in VASP, 6 runs (101 atoms): 442 to 1,073 s each on 16 vCPUs (AMD EPYC).", "r²SCAN response to a field in VASP, 4 runs (101 atoms): 1,699 to 2,437 s each on 16 vCPUs (AMD EPYC).", "r²SCAN+rVV10 force constants in VASP, 4 runs (101 atoms): 706 to 883 s each on 16 vCPUs (AMD EPYC).", "r²SCAN+rVV10 elastic constants in VASP, 6 runs (101 atoms): 1,020 to 2,670 s each on 16 vCPUs (AMD EPYC, Intel Xeon).", "HSE06 levels in VASP, 4 runs (101 atoms): 205 to 265 s each on 16 vCPUs (AMD EPYC).", "r²SCAN optical spectrum in VASP, 4 runs (101 atoms): 554 to 1,136 s each on 16 vCPUs (AMD EPYC, Intel Xeon)."]}